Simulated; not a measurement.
{"formula": "C18H16N2O", "space_group": "P-1", "property": "electric field gradients and quadrupole couplings", "method": {"name": "r²SCAN+rVV10", "program": "dft", "known_error": "In our tests on 74 crystals, 83 quadrupole couplings of various elements lay typically 10% from the measured ones, and within 25% four times in five, though small ones can be far off."}, "notes": ["The gradients are for atoms at rest. Vzz is the tensor's principal value of largest size. A coupling is the size of eQVzz/h, for the isotope's tabulated quadrupole moment Q (Stone, IAEA, INDC(NDS)-0833, 2021). A site's number counts its element's sites in the structure's order.", "Our tests had no ²H, and no ¹⁴N in a molecule. Where water or a CH₃, NH₃ or NH₄ group turns, a measured coupling is an average, and can be far smaller.", "The remaining notes are on the crystal's structure and ground state.", "In a crystal of molecules, the gap in r²SCAN+rVV10 was typically 35 to 45% narrower than by G₀W₀ in our tests."], "structure": {"cell": {"a": 8.883, "b": 9.086, "c": 9.54, "alpha": 84.98, "beta": 71.24, "gamma": 65.11}, "sites": [["C", "2i", 0.016, 0.2363, 0.186], ["C", "2i", 0.0559, 0.1629, 0.3106], ["C", "2i", 0.0855, 0.8187, 0.1417], ["C", "2i", 0.1501, 0.2465, 0.0661], ["C", "2i", 0.1506, 0.5802, 0.2591], ["C", "2i", 0.2296, 0.0957, 0.3111], ["C", "2i", 0.2597, 0.7956, 0.0914], ["C", "2i", 0.2708, 0.0102, 0.4389], ["C", "2i", 0.2691, 0.396, 0.5254], ["C", "2i", 0.3284, 0.5477, 0.2197], ["C", "2i", 0.3178, 0.3723, 0.6674], ["C", "2i", 0.3533, 0.1174, 0.1852], ["C", "2i", 0.3827, 0.6577, 0.1293], ["C", "2i", 0.4211, 0.8855, 0.4451], ["C", "2i", 0.4183, 0.8192, 0.5943], ["C", "2i", 0.4178, 0.1925, 0.6849], ["C", "2i", 0.4302, 0.3311, 0.3933], ["C", "2i", 0.4541, 0.4038, 0.2632], ["H", "2i", 0.016, 0.073, 0.882], ["H", "2i", 0.0456, 0.8478, 0.5941], ["H", "2i", 0.116, 0.7178, 0.819], ["H", "2i", 0.124, 0.3004, 0.9655], ["H", "2i", 0.1043, 0.4925, 0.3199], ["H", "2i", 0.1639, 0.0477, 0.5431], ["H", "2i", 0.187, 0.3312, 0.5327], ["H", "2i", 0.1911, 0.5243, 0.5143], ["H", "2i", 0.1989, 0.4222, 0.7621], ["H", "2i", 0.2979, 0.8838, 0.0236], ["H", "2i", 0.3292, 0.1333, 0.6969], ["H", "2i", 0.3965, 0.439, 0.6645], ["H", "2i", 0.4162, 0.6503, 0.8177], ["H", "2i", 0.4879, 0.0762, 0.1825], ["H", "2i", 0.4517, 0.1744, 0.7873], ["H", "2i", 0.5194, 0.6368, 0.0901], ["O", "2i", 0.2936, 0.8873, 0.7058], ["N", "2i", 0.0318, 0.7114, 0.2219], ["N", "2i", 0.3154, 0.1914, 0.0664]], "relaxed_in": "r²SCAN+rVV10", "starting_structure": "a measured one from the Crystallography Open Database"}, "values": {"sites": {"C1": {"Vzz_1e21_V_per_m2": 3.03, "asymmetry": 0.1}, "C2": {"Vzz_1e21_V_per_m2": 3.56, "asymmetry": 0.18}, "C3": {"Vzz_1e21_V_per_m2": 3.23, "asymmetry": 0.59}, "C4": {"Vzz_1e21_V_per_m2": 3.16, "asymmetry": 0.56}, "C5": {"Vzz_1e21_V_per_m2": 2.91, "asymmetry": 0.43}, "C6": {"Vzz_1e21_V_per_m2": 2.72, "asymmetry": 0.25}, "C7": {"Vzz_1e21_V_per_m2": 3.09, "asymmetry": 0.1}, "C8": {"Vzz_1e21_V_per_m2": 3.27, "asymmetry": 0.39}, "C9": {"Vzz_1e21_V_per_m2": 0.67, "asymmetry": 0.72}, "C10": {"Vzz_1e21_V_per_m2": 2.69, "asymmetry": 0.27}, "C11": {"Vzz_1e21_V_per_m2": -0.6, "asymmetry": 0.62}, "C12": {"Vzz_1e21_V_per_m2": 3.16, "asymmetry": 0.51}, "C13": {"Vzz_1e21_V_per_m2": 3.74, "asymmetry": 0.1}, "C14": {"Vzz_1e21_V_per_m2": 2.7, "asymmetry": 0.42}, "C15": {"Vzz_1e21_V_per_m2": 4.49, "asymmetry": 0.21}, "C16": {"Vzz_1e21_V_per_m2": 0.95, "asymmetry": 0.77}, "C17": {"Vzz_1e21_V_per_m2": 2.5, "asymmetry": 0.44}, "C18": {"Vzz_1e21_V_per_m2": 3.35, "asymmetry": 0.36}, "H1": {"Vzz_1e21_V_per_m2": 2.79, "asymmetry": 0.07, "isotope": "2H", "quadrupole_coupling_size_MHz": 0.193, "highest_NQR_line_MHz": 0.148}, "H2": {"Vzz_1e21_V_per_m2": 2.83, "asymmetry": 0.05, "isotope": "2H", "quadrupole_coupling_size_MHz": 0.195, "highest_NQR_line_MHz": 0.149}, "H3": {"Vzz_1e21_V_per_m2": 2.89, "asymmetry": 0.06, "isotope": "2H", "quadrupole_coupling_size_MHz": 0.2, "highest_NQR_line_MHz": 0.153}, "H4": {"Vzz_1e21_V_per_m2": 2.76, "asymmetry": 0.08, "isotope": "2H", "quadrupole_coupling_size_MHz": 0.19, "highest_NQR_line_MHz": 0.146}, "H5": {"Vzz_1e21_V_per_m2": 2.79, "asymmetry": 0.07, "isotope": "2H", "quadrupole_coupling_size_MHz": 0.193, "highest_NQR_line_MHz": 0.148}, "H6": {"Vzz_1e21_V_per_m2": 2.73, "asymmetry": 0.05, "isotope": "2H", "quadrupole_coupling_size_MHz": 0.188, "highest_NQR_line_MHz": 0.144}, "H7": {"Vzz_1e21_V_per_m2": 2.67, "asymmetry": 0.01, "isotope": "2H", "quadrupole_coupling_size_MHz": 0.184, "highest_NQR_line_MHz": 0.139}, "H8": {"Vzz_1e21_V_per_m2": 2.73, "asymmetry": 0.03, "isotope": "2H", "quadrupole_coupling_size_MHz": 0.189, "highest_NQR_line_MHz": 0.143}, "H9": {"Vzz_1e21_V_per_m2": 2.78, "asymmetry": 0.03, "isotope": "2H", "quadrupole_coupling_size_MHz": 0.192, "highest_NQR_line_MHz": 0.146}, "H10": {"Vzz_1e21_V_per_m2": 2.88, "asymmetry": 0.05, "isotope": "2H", "quadrupole_coupling_size_MHz": 0.199, "highest_NQR_line_MHz": 0.152}, "H11": {"Vzz_1e21_V_per_m2": 2.57, "asymmetry": 0.01, "isotope": "2H", "quadrupole_coupling_size_MHz": 0.177, "highest_NQR_line_MHz": 0.134}, "H12": {"Vzz_1e21_V_per_m2": 2.7, "asymmetry": 0.02, "isotope": "2H", "quadrupole_coupling_size_MHz": 0.187, "highest_NQR_line_MHz": 0.141}, "H13": {"Vzz_1e21_V_per_m2": 2.78, "asymmetry": 0.04, "isotope": "2H", "quadrupole_coupling_size_MHz": 0.192, "highest_NQR_line_MHz": 0.146}, "H14": {"Vzz_1e21_V_per_m2": 2.78, "asymmetry": 0.08, "isotope": "2H", "quadrupole_coupling_size_MHz": 0.192, "highest_NQR_line_MHz": 0.148}, "H15": {"Vzz_1e21_V_per_m2": 2.66, "asymmetry": 0.05, "isotope": "2H", "quadrupole_coupling_size_MHz": 0.184, "highest_NQR_line_MHz": 0.14}, "H16": {"Vzz_1e21_V_per_m2": 2.79, "asymmetry": 0.03, "isotope": "2H", "quadrupole_coupling_size_MHz": 0.193, "highest_NQR_line_MHz": 0.146}, "O": {"Vzz_1e21_V_per_m2": -16.8, "asymmetry": 0.11, "isotope": "17O", "quadrupole_coupling_size_MHz": 10.4, "highest_NQR_line_MHz": 3.11}, "N1": {"Vzz_1e21_V_per_m2": -9.99, "asymmetry": 0.35, "Vzz_axis": "at 59° to its shortest bond (to C)", "isotope": "14N", "quadrupole_coupling_size_MHz": 4.94, "highest_NQR_line_MHz": 4.14}, "N2": {"Vzz_1e21_V_per_m2": -9.92, "asymmetry": 0.34, "Vzz_axis": "at 59° to its shortest bond (to C)", "isotope": "14N", "quadrupole_coupling_size_MHz": 4.91, "highest_NQR_line_MHz": 4.1}}}, "ground_state": {"method": "r²SCAN+rVV10", "program": "dft", "energy_above_hull_meV_per_atom": 209, "magnetic_order": "none"}, "notes_on_the_results": {"notes": ["By Löwdin's projections, N1's p orbital along the axis of Vzz holds 1.62 electrons, and the two across it 1.14 each on average; N2's p orbital along the axis of Vzz holds 1.62 electrons, and the two across it 1.14 each on average. These counts move charge from anions to cations, so they compare only between sites with like neighbours, and to about 0.03 electron. In our tests such counts followed large changes of a gradient, but not always those of about 10%.", "The remaining notes are on the crystal's structure and ground state.", "Its volume ends 5% smaller than in the measured structure from which it began. The calculation leaves out thermal and zero-point expansion."]}, "run_times": {"this_property": ["r²SCAN+rVV10 single point with electric field gradients (74 atoms, 75 k-points): 49 s on 16 vCPUs (Intel Xeon).", "r²SCAN+rVV10 single point (74 atoms, 75 k-points): 47 s on 16 vCPUs (AMD EPYC).", "Together these used 26 vCPU-minutes."]}}